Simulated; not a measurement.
{"material": "amorphous Sc₀.₈B₀.₂O₁.₅ on 4H-SiC", "family": "amorphous insulators on GaN and silicon carbide", "design": {"channel": "4H-SiC", "host": "Sc", "guest": "B", "share": 0.2, "nitrogen": 0}, "what": "one cell of amorphous Sc₀.₈B₀.₂O₁.₅", "formula": "Sc35B9O66", "method": "Quenched from the melt with the learned potential PET-MAD, which also gave the vibrations, and relaxed with its cell in r²SCAN (our DFT code). The gap with vibrations is from one snapshot, so its difference from the gap at rest is noisy. A gap is at Γ. It passes over one filled level for every 20 anions, and up to as many empty ones that are spread over fewer than ten atoms. The number of empty levels that are passed over is 0 in r²SCAN, 0 in HSE06, and in dielectric-dependent PBE0 0 at rest and 1 in the snapshot. So those four gaps may not all end on the same level. With no empty level passed over in each, and the same filled ones, the gaps would be 4.53, 5.78, 6.59 and 6.15 eV. Our DFT code is version 0.2.0, and VASP is version 6.6.1, in our patched build r10. PET-MAD gives forces in two ways, as the gradient of its energy and by a quicker direct prediction, which needn't agree with it. This cell was quenched with the gradient, and the glasses in the method's own check against measurements with the direct forces. The optical permittivity is from r²SCAN in VASP.", "check_against_measurements": {"summary": "Barriers for holes were compared with 18 photoemission values from three groups, mostly of simple oxides on GaN. A change of insulator within one group's values was 0.63 eV off, against 1.03 eV for predicting no change, but among the metal oxides alone it was hardly better than predicting no change. Barriers for electrons failed the same check (1.6 eV off, no better than no change), and oxynitrides, the interface's own dipole and the other properties are unchecked.", "properties": {"barrier for holes": {"bar": "missed, with an error in a change of 0.63 eV, where 0.5 was allowed and predicting no change gives 1.03", "least_change_taken_as_resolved": "0.65 eV"}}, "failed": {"barrier for electrons": "an error in a change of 1.63 eV, against a bar of 0.50 and 1.60 for predicting no change"}}, "known_limit": "Against 12 measured cases on GaN and SiC, ten of this method's conduction edges were within about 0.8 eV, as often high as low. MgO's was about 3 eV too low, and that of an oxide of Al and Ti 1.5 eV too high. So a change in the barrier for electrons between insulators was no better than predicting none.", "caveats": ["By our own rule, a cell is partly crystallised if its cations' strongest Bragg peak is over half a perfect crystal's. Glassy ones have 0.15 to 0.4 of it, and some lie between.", "The hybrid's gaps of these glasses can miss those of real films by about 2 eV either way. Silica's is 9.9 eV against a measured 8.9 (Afanas'ev and Stesmans, 2000), and MgO's barriers on GaN are 2.3 eV for holes and 0.1 for electrons, against a measured 1.2 and 2.8 (Supardan and colleagues, 2019)."], "quench_ps": 13.8, "partly_crystallised": false, "density_g_cm3": 3.462, "optical_permittivity_zz": 3.924, "gap_ev": {"r2scan": 4.529, "hse06": 5.777, "dielectric_dependent_pbe0": 6.591, "dielectric_dependent_pbe0_with_vibrations": 6.393}, "cations": {"B": {"anions_around": 3.0, "median_bond_angstrom": 1.371}, "Sc": {"anions_around": 5.971, "median_bond_angstrom": 2.127}}, "largest_force_left_ev_angstrom": 0.056, "structure_from_learned_potential": {"lattice_angstrom": [[10.952, 0.0, 0.0], [0.0, 10.952, 0.0], [0.0, 0.0, 10.952]], "sites_fractional": [["B", 0.614, 0.4664, 0.3277], ["O", 0.0507, 0.0874, 0.9553], ["O", 0.5766, 0.4773, 0.041], ["B", 0.0408, 0.5413, 0.804], ["O", 0.4235, 0.1246, 0.4338], ["O", 0.9748, 0.6632, 0.163], ["O", 0.4982, 0.957, 0.9571], ["Sc", 0.7593, 0.475, 0.1255], ["O", 0.4076, 0.6691, 0.4275], ["O", 0.8867, 0.7579, 0.6664], ["O", 0.0819, 0.316, 0.8942], ["O", 0.0127, 0.0508, 0.6934], ["O", 0.1888, 0.855, 0.0621], ["O", 0.748, 0.9713, 0.544], ["Sc", 0.0503, 0.4215, 0.5383], ["B", 0.7456, 0.7029, 0.9243], ["Sc", 0.0581, 0.728, 0.0124], ["O", 0.229, 0.525, 0.54], ["B", 0.1251, 0.8883, 0.3612], ["Sc", 0.3059, 0.0464, 0.325], ["O", 0.8237, 0.1417, 0.9489], ["B", 0.9948, 0.7725, 0.7262], ["Sc", 0.9073, 0.9652, 0.9024], ["O", 0.7604, 0.8212, 0.8888], ["Sc", 0.3676, 0.8342, 0.0093], ["O", 0.8185, 0.9569, 0.2783], ["O", 0.2154, 0.6095, 0.0546], ["O", 0.3148, 0.1501, 0.9099], ["O", 0.0077, 0.8195, 0.8426], ["Sc", 0.9624, 0.2614, 0.0253], ["Sc", 0.1981, 0.4407, 0.9633], ["O", 0.1687, 0.5511, 0.7962], ["O", 0.6473, 0.3608, 0.26], ["O", 0.0696, 0.8425, 0.4609], ["Sc", 0.2233, 0.3323, 0.2265], ["Sc", 0.1941, 0.692, 0.4673], ["O", 0.1091, 0.3443, 0.3724], ["Sc", 0.8502, 0.6364, 0.5152], ["O", 0.1019, 0.7497, 0.6666], ["O", 0.2992, 0.8116, 0.5899], ["O", 0.75, 0.6712, 0.0514], ["Sc", 0.5771, 0.3219, 0.6137], ["B", 0.7941, 0.1501, 0.8302], ["O", 0.7713, 0.0369, 0.7726], ["O", 0.9724, 0.4909, 0.712], ["B", 0.8137, 0.0688, 0.2172], ["Sc", 0.5629, 0.6608, 0.1077], ["Sc", 0.5609, 0.0132, 0.1139], ["Sc", 0.1371, 0.1643, 0.8025], ["O", 0.5389, 0.9104, 0.683], ["Sc", 0.0261, 0.5206, 0.264], ["O", 0.1821, 0.0831, 0.4695], ["O", 0.3086, 0.8624, 0.8414], ["Sc", 0.7194, 0.8547, 0.6994], ["Sc", 0.8403, 0.787, 0.1854], ["Sc", 0.8053, 0.4413, 0.81], ["O", 0.922, 0.1395, 0.198], ["Sc", 0.1469, 0.9472, 0.6069], ["O", 0.7168, 0.6116, 0.8444], ["O", 0.1971, 0.1525, 0.2183], ["O", 0.1767, 0.2997, 0.656], ["O", 0.5268, 0.8944, 0.4369], ["O", 0.481, 0.6938, 0.9507], ["O", 0.0248, 0.5857, 0.4447], ["O", 0.8699, 0.4255, 0.2598], ["O", 0.8427, 0.4501, 0.5199], ["O", 0.2475, 0.8542, 0.3442], ["O", 0.6294, 0.4181, 0.7526], ["O", 0.9456, 0.887, 0.0655], ["O", 0.6854, 0.2065, 0.5199], ["O", 0.3786, 0.6916, 0.1683], ["O", 0.4026, 0.3599, 0.5707], ["Sc", 0.2946, 0.4428, 0.6961], ["O", 0.4766, 0.1813, 0.06], ["Sc", 0.7078, 0.8565, 0.4036], ["Sc", 0.5201, 0.5403, 0.8519], ["Sc", 0.39, 0.4883, 0.4345], ["O", 0.2146, 0.5885, 0.274], ["O", 0.39, 0.3942, 0.2783], ["Sc", 0.8489, 0.1169, 0.6078], ["Sc", 0.4198, 0.0123, 0.7983], ["O", 0.4031, 0.9606, 0.1923], ["O", 0.0883, 0.395, 0.1227], ["O", 0.8192, 0.7222, 0.3576], ["O", 0.6749, 0.7321, 0.5602], ["O", 0.3658, 0.4372, 0.8621], ["O", 0.2621, 0.0603, 0.6978], ["O", 0.423, 0.6179, 0.6988], ["Sc", 0.4846, 0.7555, 0.5763], ["Sc", 0.4363, 0.8089, 0.3028], ["O", 0.3173, 0.3166, 0.0573], ["O", 0.7032, 0.1088, 0.1801], ["Sc", 0.5004, 0.3464, 0.1397], ["O", 0.9909, 0.5792, 0.9098], ["Sc", 0.0487, 0.1561, 0.3522], ["O", 0.071, 0.9698, 0.2879], ["Sc", 0.5648, 0.0525, 0.5409], ["Sc", 0.3141, 0.1875, 0.5739], ["Sc", 0.7912, 0.3256, 0.4047], ["B", 0.3658, 0.2104, 0.0034], ["O", 0.4866, 0.157, 0.6731], ["O", 0.8125, 0.2472, 0.7531], ["O", 0.9259, 0.2136, 0.4718], ["O", 0.5862, 0.4518, 0.4483], ["B", 0.2673, 0.6294, 0.1678], ["O", 0.6205, 0.5723, 0.2648], ["O", 0.6061, 0.8237, 0.2031], ["Sc", 0.0963, 0.9985, 0.1078], ["Sc", 0.2708, 0.7191, 0.7469], ["O", 0.8301, 0.3877, 0.986]]}, "structure_after_r2scan": {"lattice_angstrom": [[10.875, -0.283, -0.053], [-0.283, 10.741, 0.044], [-0.053, 0.044, 11.206]], "sites_fractional": [["B", 0.6172, 0.4756, 0.3273], ["O", 0.044, 0.0864, 0.962], ["O", 0.5794, 0.4765, 0.0419], ["B", 0.0439, 0.5402, 0.7887], ["O", 0.427, 0.124, 0.443], ["O", 0.944, 0.6369, 0.1547], ["O", 0.4922, 0.9555, 0.9595], ["Sc", 0.7731, 0.4871, 0.1261], ["O", 0.4056, 0.6673, 0.4202], ["O", 0.8824, 0.7605, 0.6762], ["O", 0.0811, 0.3147, 0.891], ["O", 0.0158, 0.0541, 0.6888], ["O", 0.1792, 0.8548, 0.0628], ["O", 0.7561, 0.9767, 0.5542], ["Sc", 0.0558, 0.4077, 0.5309], ["B", 0.7346, 0.7119, 0.9273], ["Sc", 0.0413, 0.7243, 0.0142], ["O", 0.2309, 0.5187, 0.5358], ["B", 0.1241, 0.8809, 0.3637], ["Sc", 0.3104, 0.0466, 0.3295], ["O", 0.8132, 0.1454, 0.9515], ["B", 0.9857, 0.7813, 0.7442], ["Sc", 0.8904, 0.9671, 0.9211], ["O", 0.7416, 0.8338, 0.8933], ["Sc", 0.3588, 0.8261, 0.0029], ["O", 0.8138, 0.9614, 0.2855], ["O", 0.2086, 0.614, 0.0491], ["O", 0.3156, 0.1472, 0.9074], ["O", 0.988, 0.8252, 0.859], ["Sc", 0.9604, 0.2653, 0.026], ["Sc", 0.2037, 0.4394, 0.9568], ["O", 0.1724, 0.5481, 0.7905], ["O", 0.646, 0.3664, 0.2666], ["O", 0.0746, 0.827, 0.4632], ["Sc", 0.2244, 0.3294, 0.2164], ["Sc", 0.205, 0.6848, 0.4527], ["O", 0.1199, 0.3417, 0.3644], ["Sc", 0.8674, 0.6355, 0.5179], ["O", 0.0966, 0.767, 0.6919], ["O", 0.297, 0.8032, 0.5831], ["O", 0.7416, 0.68, 0.049], ["Sc", 0.586, 0.3311, 0.611], ["B", 0.7944, 0.1556, 0.8325], ["O", 0.7741, 0.0417, 0.7739], ["O", 0.9757, 0.4911, 0.6952], ["B", 0.8163, 0.0721, 0.2203], ["Sc", 0.5564, 0.6568, 0.1039], ["Sc", 0.5649, 0.0156, 0.111], ["Sc", 0.1377, 0.1592, 0.8045], ["O", 0.5366, 0.9087, 0.6818], ["Sc", 0.0259, 0.5107, 0.2611], ["O", 0.1824, 0.0799, 0.4695], ["O", 0.3061, 0.8575, 0.8397], ["Sc", 0.7181, 0.8548, 0.7032], ["Sc", 0.8251, 0.7851, 0.1957], ["Sc", 0.8127, 0.4522, 0.8169], ["O", 0.9313, 0.1363, 0.1968], ["Sc", 0.1418, 0.9424, 0.6069], ["O", 0.7154, 0.6188, 0.847], ["O", 0.1983, 0.1458, 0.2218], ["O", 0.1774, 0.2929, 0.6549], ["O", 0.5368, 0.8941, 0.4355], ["O", 0.4747, 0.6868, 0.9492], ["O", 0.029, 0.575, 0.4379], ["O", 0.8746, 0.4038, 0.2524], ["O", 0.828, 0.4525, 0.509], ["O", 0.2479, 0.8545, 0.3418], ["O", 0.6344, 0.4201, 0.7546], ["O", 0.9346, 0.8809, 0.0773], ["O", 0.6894, 0.2088, 0.5235], ["O", 0.3768, 0.6957, 0.1636], ["O", 0.4071, 0.3605, 0.5727], ["Sc", 0.2985, 0.4424, 0.6921], ["O", 0.4809, 0.1829, 0.0534], ["Sc", 0.719, 0.8592, 0.4214], ["Sc", 0.5224, 0.5373, 0.8504], ["Sc", 0.3917, 0.4806, 0.4311], ["O", 0.2081, 0.5932, 0.2645], ["O", 0.3906, 0.3959, 0.2731], ["Sc", 0.8571, 0.1277, 0.6166], ["Sc", 0.4223, 0.0131, 0.7991], ["O", 0.4138, 0.9718, 0.2036], ["O", 0.0899, 0.3918, 0.1158], ["O", 0.8268, 0.7263, 0.3678], ["O", 0.674, 0.7337, 0.5642], ["O", 0.3645, 0.4299, 0.8576], ["O", 0.2625, 0.0537, 0.6998], ["O", 0.4253, 0.6154, 0.6974], ["Sc", 0.4854, 0.7525, 0.5716], ["Sc", 0.4462, 0.813, 0.2975], ["O", 0.3194, 0.3131, 0.0542], ["O", 0.709, 0.1177, 0.1834], ["Sc", 0.5057, 0.3437, 0.143], ["O", 0.9861, 0.5779, 0.8879], ["Sc", 0.0507, 0.1511, 0.355], ["O", 0.0637, 0.958, 0.2927], ["Sc", 0.5673, 0.0537, 0.5458], ["Sc", 0.3173, 0.1835, 0.5779], ["Sc", 0.7892, 0.3201, 0.3987], ["B", 0.369, 0.2096, 0.999], ["O", 0.4916, 0.1586, 0.6743], ["O", 0.8212, 0.2565, 0.7599], ["O", 0.9371, 0.2247, 0.4757], ["O", 0.5814, 0.4625, 0.4434], ["B", 0.2615, 0.6337, 0.1607], ["O", 0.6306, 0.5815, 0.2612], ["O", 0.6067, 0.8269, 0.1922], ["Sc", 0.0921, 0.9991, 0.1146], ["Sc", 0.2709, 0.7177, 0.7389], ["O", 0.8328, 0.3965, 0.9888]]}, "run_times": ["r²SCAN and HSE06 on the channel's crystal in our DFT code (8 atoms): 8 s on 16 vCPUs (Intel Xeon).", "melt and quench of the insulator on the channel with PET-MAD, 10 runs (280 atoms): 692 to 1,556 s each on 16 vCPUs (AMD EPYC, Intel Xeon).", "r²SCAN relaxation of the stack in our DFT code, 10 runs (376 atoms): 175 to 470 s each on 16 vCPUs (Intel Xeon).", "melt, quench and vibrations of the glass with PET-MAD, on its energy's gradient, 6 runs (110 atoms): 3,380 to 3,686 s each on 4 vCPUs (AMD EPYC).", "r²SCAN relaxation of the glass in our DFT code, 6 runs (110 atoms): 105 to 406 s each on 16 vCPUs (AMD EPYC, Intel Xeon).", "levels of the glass in our DFT code, once with HSE06 and twice with dielectric-dependent PBE0, 6 runs (110 atoms): 232 to 527 s each on 16 vCPUs (AMD EPYC, Intel Xeon)."]}